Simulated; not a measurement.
{"material": "amorphous Zr₃₁Ti₂₈Al₂₆Hf₁₅ oxide", "nominal_atomic_percent": {"Al": 9.06, "Hf": 5.23, "O": 65.16, "Ti": 9.76, "Zr": 10.8}, "how_its_cells_were_made": "The learned potential PET-MAD-S 1.6 cooled 6 melts of about 100 atoms (starting temperature 3300 to 4100 K) at 73 to 90 K/ps, with its pressure corrected to DFT's, to 45% of their starting temperature, and then to 300 K in a few ps. VASP, in r²SCAN+rVV10 without spin, then relaxed each glass's atoms and volume at 0 K. Springs kept the hot anions from pairing. So fast a quench leaves more disorder than a real glass has, and the composition may really crystallise or unmix.", "cell": "Number 4 of 6. One cell's values scatter about the glass's.", "atoms_in_the_cell": {"Al": 8, "Hf": 6, "O": 64, "Ti": 9, "Zr": 11}, "structure": {"method": "A learned potential's quench, last relaxed in r²SCAN+rVV10 by our DFT code.", "cubic_cell_side_angstrom": 10.562, "positions_angstrom": {"Al": [[8.06, 1.15, 9.81], [3.05, 8.14, 7.35], [8.53, 8.8, 1.11], [5.84, 3.41, 0.69], [8.6, 9.69, 3.93], [2.65, 0.57, 10.28], [0.45, 1.23, 8.29], [8.65, 0.02, 7.14]], "Hf": [[0.99, 3.92, 3.65], [2.72, 6.26, 5.12], [3.68, 5.12, 1.66], [0.28, 8.28, 5.99], [0.64, 7.06, 1.33], [0.1, 9.13, 9.24]], "O": [[5.63, 9.43, 4.73], [3.38, 0.32, 5.52], [2.46, 8.36, 5.66], [7.72, 2.82, 8.81], [9.14, 2.32, 0.3], [5.01, 1.08, 3.38], [4.87, 3.45, 2.21], [9.88, 10.51, 2.89], [3.65, 1.39, 9.04], [7.38, 2.37, 5.81], [2.03, 4.44, 5.73], [1.57, 10.43, 8.8], [1.59, 8.34, 2.61], [9.63, 6.64, 6.95], [4.31, 7.3, 4.26], [7.72, 4.66, 6.4], [6.9, 7.69, 7.36], [9.66, 4.48, 4.47], [2.27, 0.19, 3.25], [8.02, 10.4, 5.45], [1.88, 1.58, 6.95], [2.62, 6.55, 0.71], [10.39, 2.71, 2.34], [10.42, 4.52, 10.45], [0.58, 10.18, 5.34], [8.7, 5.55, 9.01], [4.75, 7.41, 9.47], [2.78, 5.21, 3.42], [6.25, 5.17, 8.29], [0.75, 6.63, 4.85], [7.31, 4.38, 0.75], [7.19, 6.56, 3.87], [2.46, 9.43, 0.42], [7.37, 9.1, 2.64], [9.33, 8.24, 4.59], [3.88, 1.06, 1.06], [8.08, 0.08, 0.82], [9.69, 1.44, 7.07], [9.7, 0.41, 9.29], [0.02, 4.01, 7.45], [4.16, 9.42, 7.8], [4.25, 3.77, 7.5], [10.34, 9.16, 0.78], [2.18, 5.15, 8.73], [9.2, 7.31, 1.94], [7.56, 1.26, 3.13], [5.08, 6.67, 1.84], [7.91, 8.33, 10.08], [5.33, 1.41, 6.81], [2.18, 3.55, 1.48], [1.16, 2.52, 9.3], [4.59, 4.4, 10.45], [4.67, 9.16, 2.37], [3.69, 6.55, 6.98], [9.66, 9.18, 7.46], [1.24, 1.02, 0.82], [7.32, 0.08, 8.39], [0.26, 2.35, 4.91], [2.53, 2.53, 3.94], [0.27, 5.52, 2.5], [6.4, 1.79, 0.3], [0.13, 7.18, 9.96], [5.45, 9.61, 0.04], [1.35, 7.85, 7.87]], "Ti": [[3.63, 2.04, 2.56], [3.74, 0.63, 7.44], [0.68, 2.94, 0.53], [9.02, 1.42, 2.07], [1.11, 10.02, 1.94], [7.85, 6.17, 7.47], [5.91, 7.64, 3.35], [8.55, 4.05, 10.13], [1.59, 1.05, 5.03]], "Zr": [[0.2, 5.81, 8.51], [6.23, 0.82, 5.04], [9.31, 3.23, 6.05], [6.33, 3.32, 7.36], [2.19, 3.55, 7.5], [4.34, 5.54, 8.73], [9.29, 6.36, 3.76], [4.04, 8.17, 0.68], [3.64, 9.37, 4.19], [5.99, 0.23, 1.6], [6.42, 8.83, 8.92]]}}, "density": {"method": "The volume that VASP's r²SCAN+rVV10 gave after the learned potential's quench.", "known_error": "It was 4% from the measured density (root mean square) in 45 oxide glasses and dense films.", "g_per_cm3": 5.28}, "thermal_conductivity": {"method": "Calculated by the harmonic theory of Allen and Feldman, in r²SCAN+rVV10 without spin, by our plane-wave PAW DFT code. That relaxed the cell's atoms again at its volume, to 0.003 eV/Å, and found its force constants by perturbation theory, at 500 eV and Γ. They were interpolated to 4×4×4 wavevectors, with the long-ranged forces of the Born charges. A mode's diffusivity sums its couplings to the others by the heat flux, and we gave that sum's delta function a Gaussian's standard deviation of 1.3 meV, which is four spacings of the lower half of the modes. The modes have Bose–Einstein statistics, and the structure is frozen at every temperature. Anharmonicity, the long free paths of sound waves, any electrons' heat and a film's interfaces are left out.", "known_error": "It usually reads low, and it failed its check on films. For about 55 bulk oxide glasses at room temperature, it gave a median 0.8 of the measured value, and 0.65 to 1.1 for eight in ten. About a quarter of those were measured as diffusivities, which we multiplied by our own heat capacities. For 19 oxide and nitride films the median was 0.8 too, but that range was 0.5 to 1.6, and it predicted the changes between one laboratory's films no better than assuming none. In–Zn and In–Ga–Zn oxides read 0.45 to 0.75, and no oxide of Hf or Zr could be checked. Other temperatures are nearly unchecked, and the cold values can be much lower still, as Si₃N₄'s was at 100 K.", "at_300_k_w_per_m_k": 0.976, "along_x_y_and_z_at_300_k_w_per_m_k": [1.0, 0.991, 0.936], "by_temperature_w_per_m_k": {"100 K": 0.423, "150 K": 0.625, "200 K": 0.779, "250 K": 0.893, "300 K": 0.976, "400 K": 1.08, "500 K": 1.14, "600 K": 1.18}}, "dielectric_response": {"method": "Perturbation theory in r²SCAN+rVV10 by our DFT code, on a shifted 2×2×2 mesh, with the ions' part from the harmonic modes at Γ. One soft mode can dominate that part in a cell.", "known_error": "These weren't themselves checked against measurements. In 356 oxide cells both constants were a median 2% above those of a method in VASP, whose static constant erred by about 25% against measured oxides. That one was 1.6 to 1.8 times too high for five of nine films with much La or Zr, and only 0.4 to 0.6 of the four highest measured constants, those of Nb₂O₅, SrTa₂O₆, LaLuO₃ and a bismuth borate.", "electronic_dielectric_constant": 4.35, "static_dielectric_constant": 20.4, "mean_born_charges_e": {"Al": 3.05, "Hf": 5.13, "O": -2.42, "Ti": 4.75, "Zr": 5.18}}, "run_times": ["r²SCAN+rVV10 relaxation, perturbation theory with a field and Allen–Feldman sums in our DFT code (98 atoms): 509 s on 16 vCPUs (AMD EPYC)."]}